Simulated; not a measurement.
{"formula": "SrTiSi2O7", "space_group": "Cmcm", "property": "elastic stiffness", "method": {"name": "r²SCAN, from the stresses under strains of about 1% with the atoms relaxed, at 0 K", "program": "dft", "known_error": "In our tests of r²SCAN on semiconductors and insulators without moments, the bulk modulus was typically 6% from the measured one (167 crystals), and the shear modulus 4%, mostly too high (57)."}, "notes": ["The constants are the independent ones, in Voigt's notation, with x along a and y in the plane of a and b.", "The first three moduli are a polycrystal's, as Hill's means of Reuss's and Voigt's bounds, and they give the sound speeds and the Debye temperature. The hydrostatic bulk modulus is a single crystal's, in the limit of zero pressure. The minimum conductivity is Cahill's estimate of what vibrations alone would carry in the same solid fully disordered, at high temperature, and isn't the crystal's.", "An elastically stable crystal can still have unstable vibrations.", "The remaining notes are on the crystal's structure and ground state.", "In a wide-gap oxide of Ti, V, Nb, Ta, Mo or W, the gap in r²SCAN is typically 0 to 15% below the measured edge of absorption, by our tests."], "caution": "Some of these results are doubtful; see the notes after them.", "structure": {"cell": {"a": 5.352, "b": 14.462, "c": 7.083}, "sites": [["Sr", "4c", 0, 0.3011, 0.25], ["Ti", "4c", 0, 0.6085, 0.25], ["Si", "8f", 0, 0.1092, 0.5251], ["O", "4a", 0, 0, 0], ["O", "4c", 0, 0.4934, 0.25], ["O", "4c", 0, 0.8606, 0.25], ["O", "16h", 0.25, 0.154, 0.0622]], "relaxed_in": "r²SCAN", "starting_structure": "a calculated one from the Materials Project"}, "values": {"bulk_modulus_GPa": 105, "shear_modulus_GPa": 50.4, "young_modulus_GPa": 130, "poisson_ratio": 0.29, "elastically_stable": true, "elastic_constants_GPa": {"C11": 255, "C12": 39.9, "C13": 75.0, "C22": 143, "C23": 40.4, "C33": 292, "C44": 30.9, "C55": 79.5, "C66": 17.5}, "density_g_per_cm3": 3.68, "hydrostatic_bulk_modulus_GPa": 98.3, "bulk_modulus_bounds_GPa": [98.3, 111], "shear_modulus_bounds_GPa": [39.5, 61.2], "universal_anisotropy_index": 2.9, "bulk_over_shear_modulus": 2.08, "young_moduli_along_x_y_z_GPa": [229, 134, 264], "linear_compressibilities_along_x_y_z_per_TPa": [2.44, 5.73, 2.01], "longitudinal_sound_speed_km_per_s": 6.84, "transverse_sound_speed_km_per_s": 3.7, "mean_sound_speed_km_per_s": 4.13, "debye_temperature_K": 530, "minimum_lattice_thermal_conductivity_W_per_m_K": 1.5}, "ground_state": {"method": "r²SCAN", "program": "dft", "energy_above_hull_meV_per_atom": 13, "magnetic_order": "none"}, "notes_on_the_results": {"notes": ["The crystal is so anisotropic that its polycrystal's shear modulus, and what follows from that, is only a rough guide."]}, "run_times": {"this_property": ["r²SCAN relaxation in a fixed cell for the elastic constants, 7 runs (22 atoms, 72 k-points): from 15 s (1 step) to 56 s (6 steps) on 4 vCPUs, summing to 5.2 min."]}}